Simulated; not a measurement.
{"formula": "Ag6AuZn5", "space_group": "Immm", "property": "orbital make-up of the electronic states", "method": {"name": "r²SCAN, with Löwdin's projections of the states", "program": "our DFT code", "known_error": "In our tests on 61 crystals, our DFT code and VASP agreed within 0.05 eV on a centre and 1 point on a share nine times in ten, but another choice of orbitals often changes a share by 10 to 60% of itself, and typically moves a centre by 0.1 eV, or by 0.3 for an early metal's d and 0.7 for a metal's p."}, "notes": ["Our DFT code projects the states on free atoms' orbitals, made orthogonal by Löwdin's method, and our own script averages over energy, so counts and shares are approximate.", "A shell's centre is the mean energy of the middle 80% of its filled states, over all its element's atoms, and its marks are the means around their 10% and 90% points. Its count includes its share of the bonds, so a formally empty shell has one too.", "In our tests against measurement (in arXiv:1505.05245 and arXiv:2007.11150), r²SCAN put the d states of Zn and Cd 1.6 to 3.2 eV too high.", "Energies are from the Fermi level, and states are counted down to −12 eV, or −17 for Zn 3d. A shell may have gaps between its marks, so its centre is a mean and needn't be a level. Weight in a distant band can pull a mark far out, and the centre too.", "Densities of states are of both spins, and are converged to about 5%, except beside narrow peaks and in dips. Those at the Fermi level are averaged over about 0.1 eV, so beside a steep edge they take in its tail.", "These states are calculated without spin–orbit coupling, which would split Au 5d."], "caution": "Some of these results are doubtful; see the notes after them.", "structure": {"cell": {"a": 4.205, "b": 7.226, "c": 12.523}, "sites": [["Ag", "4g", 0, 0.2726, 0], ["Ag", "8l", 0, 0.2357, 0.33], ["Au", "2b", 0, 0.5, 0.5], ["Zn", "2c", 0.5, 0.5, 0], ["Zn", "4i", 0, 0, 0.1558], ["Zn", "4j", 0.5, 0, 0.3243]], "relaxed_in": "r²SCAN", "starting_structure": "a calculated one from the Alexandria database"}, "values": {"filled_shells": {"Ag 4d": {"electrons_per_atom": 9.9, "centre_eV": -5.31, "lower_mark_eV": -6.8, "upper_mark_eV": -4.1}, "Au 5d": {"electrons_per_atom": 9.8, "centre_eV": -4.67, "lower_mark_eV": -6.5, "upper_mark_eV": -3.4}, "Zn 3d": {"electrons_per_atom": 10.0, "centre_eV": -7.82, "lower_mark_eV": -8.1, "upper_mark_eV": -6.9}}, "states_at_the_fermi_level_per_eV_per_atom": 0.27, "mean_states_per_eV_per_atom_in_ranges_from_the_fermi_level": {"−1.5 to 0 eV": 0.28, "−0.3 to 0 eV": 0.26, "0 to 0.3 eV": 0.24, "0 to 1.5 eV": 0.23}, "shares_at_the_fermi_level_percent": {"Ag 4d": 8, "Au 5d": 2, "Zn 3d": 1, "the rest": 90}, "states_at_the_fermi_level_per_eV_per_atom_of_its_element": {"Ag 4d": 0.04, "Au 5d": 0.06, "Zn 3d": 0.005}}, "ground_state": {"method": "r²SCAN", "program": "our DFT code", "energy_above_hull_meV_per_atom": 34, "magnetic_order": "none"}, "notes_on_the_results": {"notes": ["Within 1.5 eV of the Fermi level the density of states, per eV and atom and averaged over about 0.1 eV, is highest (0.29) at −1.40 eV. Within 1.5 eV of the Fermi level it is lowest (0.21) at +1.45 eV.", "The rest of the states lies in shells that aren't named, such as most elements' outer s, or in no orbital, as between the atoms. At the Fermi level it is so large that the named shells are a poor description. Most metals' empty p shells aren't projected on, so their neighbours' counts and shares take in part of that weight."]}, "run_times": {"this_property": ["Our DFT code, r²SCAN single point with density of states (12 atoms, 9×9×9 k-mesh, 17×17×17 k-mesh for the density of states): 70 s on 16 vCPUs (AMD EPYC)."]}}